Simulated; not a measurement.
{"formula": "C17H15BrO2", "space_group": "P2_1", "property": "orbital make-up of the electronic states", "method": {"name": "r²SCAN+rVV10, with Löwdin's projections of the states", "program": "our DFT code", "known_error": "In our tests on 61 crystals, our DFT code and VASP agreed within 0.05 eV on a centre and 1 point on a share nine times in ten, but another choice of orbitals often changes a share by 10 to 60% of itself, and typically moves a centre by 0.1 eV, or by 0.3 for an early metal's d and 0.7 for a metal's p."}, "notes": ["Our DFT code projects the states on free atoms' orbitals, made orthogonal by Löwdin's method, and our own script averages over energy, so counts and shares are approximate.", "A shell's centre is the mean energy of the middle 80% of its filled states, over all its element's atoms, and its marks are the means around their 10% and 90% points. Its count includes its share of the bonds, so a formally empty shell has one too.", "Energies are from the valence-band top, and states are counted down to −12 eV. A shell may have gaps between its marks, so its centre is a mean and needn't be a level. Weight in a distant band can pull a mark far out, and the centre too.", "The shares of the highest filled and the lowest empty state are means over any states that are degenerate with them. Those within 0.3 eV can differ, since a flatter band nearby can outweigh that state.", "The rest of the states lies in shells that aren't named, such as most elements' outer s, or in no orbital, as between the atoms.", "These states are calculated without spin–orbit coupling, which would split Br 4p.", "The remaining notes are on the crystal's structure and ground state.", "In a crystal of molecules, the gap in r²SCAN+rVV10 was typically 35 to 45% narrower than by G₀W₀ in our tests."], "caution": "Some of these results are doubtful; see the notes after them.", "values": {"filled_shells": {"C 2p": {"electrons_per_atom": 2.8, "centre_eV": -5.11, "lower_mark_eV": -9.7, "upper_mark_eV": -1.4}, "H 1s": {"electrons_per_atom": 0.7, "centre_eV": -5.89, "lower_mark_eV": -10.2, "upper_mark_eV": -3.2}, "O 2p": {"electrons_per_atom": 4.5, "centre_eV": -4.0, "lower_mark_eV": -8.4, "upper_mark_eV": -0.7}, "Br 4p": {"electrons_per_atom": 5.0, "centre_eV": -2.74, "lower_mark_eV": -5.9, "upper_mark_eV": -1.2}}, "shares_within_0.3_eV_of_the_valence_band_top_percent": {"C 2p": 74, "O 2p": 23, "H 1s": 2, "the rest": 1}, "shares_within_0.3_eV_of_the_conduction_band_bottom_percent": {"C 2p": 79, "O 2p": 17, "H 1s": 1, "the rest": 3}, "shares_of_the_highest_filled_state_percent": {"C 2p": 77, "O 2p": 20, "H 1s": 2, "the rest": 1}, "shares_of_the_lowest_empty_state_percent": {"C 2p": 82, "O 2p": 14, "H 1s": 1, "the rest": 3}}, "structure": {"cell": {"a": 3.935, "b": 9.508, "c": 17.862, "beta": 92.12}, "sites": [["C", "2a", 0.0194, 0, 0.1133], ["C", "2a", 0.0364, 0.1081, 0.6548], ["C", "2a", 0.0942, 0.9825, 0.0388], ["C", "2a", 0.1265, 0.8981, 0.1658], ["C", "2a", 0.1285, 0.519, 0.7324], ["C", "2a", 0.1258, 0.0379, 0.5901], ["C", "2a", 0.1259, 0.0541, 0.7252], ["C", "2a", 0.2064, 0.4832, 0.6527], ["C", "2a", 0.2821, 0.8665, 0.0144], ["C", "2a", 0.2868, 0.9135, 0.8749], ["C", "2a", 0.3165, 0.7822, 0.1429], ["C", "2a", 0.3113, 0.9139, 0.5977], ["C", "2a", 0.3098, 0.929, 0.7318], ["C", "2a", 0.3784, 0.8437, 0.9386], ["C", "2a", 0.3925, 0.7676, 0.0687], ["C", "2a", 0.406, 0.8597, 0.6669], ["C", "2a", 0.4192, 0.8622, 0.8045], ["H", "2a", -0.0264, 0.614, 0.737], ["H", "2a", 0.0041, 0.0609, -0.0014], ["H", "2a", 0.0257, 0.9651, 0.3813], ["H", "2a", 0.0512, 0.0784, 0.5353], ["H", "2a", 0.0525, 0.1112, 0.7744], ["H", "2a", 0.1071, 0.7051, 0.3497], ["H", "2a", 0.1211, 0.5915, 0.8695], ["H", "2a", 0.1073, 1.0001, 0.8746], ["H", "2a", 0.3453, 0.5688, 0.6271], ["H", "2a", 0.3637, 0.3888, 0.6512], ["H", "2a", 0.3612, 0.5335, 0.7667], ["H", "2a", 0.4078, 0.7074, 0.1847], ["H", "2a", 0.4497, 0.2554, 0.0691], ["H", "2a", 0.4412, 0.2656, 0.3273], ["H", "2a", 0.4565, 0.1787, 0.9486], ["O", "2a", 0.0597, 0.9014, 0.2391], ["O", "2a", 0.3815, 0.2621, 0.1967], ["Br", "2a", 0.4488, 0.8168, 0.5107]], "relaxed_in": "r²SCAN+rVV10", "starting_structure": "a measured one from the Crystallography Open Database"}, "ground_state": {"method": "r²SCAN+rVV10", "program": "our DFT code", "energy_above_hull_meV_per_atom": 203, "magnetic_order": "none"}, "notes_on_the_results": {"notes": ["What a shell has below the lowest energy that is counted, as in the 2s bands of N, O and F, is left out, so its count can be short. That limit may run through a band here, so the marks and centres of H 1s may depend on it."]}, "run_times": {"this_property": ["Our DFT code, r²SCAN+rVV10 single point with density of states (70 atoms, 63 k-points, 336-point k-mesh for the density of states): 3.1 min on 16 vCPUs (AMD EPYC)."]}}